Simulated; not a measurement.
{"formula": "Zr2Be2Cd", "space_group": "Cmmm", "property": "Bader charges", "method": {"name": "r²SCAN, with Bader's analysis of the density", "program": "our DFT code", "known_error": "In our tests on over 100 crystals, our DFT code's and VASP's mean charges of an element differed by 0.01 e in the median, and by about 0.3 e at most, in perchlorates, where our DFT code's match a calculation with all the electrons."}, "notes": ["A Bader charge is not an oxidation state: in a salt it's usually smaller, and in an alloy it also counts how the atoms share the space.", "Our own script averages the atoms' charges, and gives any maximum of the density on a bond between two like atoms of a non-metal or metalloid to those atoms.", "Electrons between the atoms, as in an electride, count as an atom's unless the density has a maximum there."], "caution": "Some of these results are doubtful; see the notes after them.", "structure": {"cell": {"a": 3.428, "b": 12.61, "c": 3.885}, "sites": [["Zr", "4i", 0, 0.1432, 0], ["Be", "4j", 0, 0.298, 0.5], ["Cd", "2c", 0.5, 0, 0.5]], "relaxed_in": "r²SCAN", "starting_structure": "a calculated one from the Alexandria database"}, "values": {"mean_charges_e": {"Zr": 1.24, "Be": null, "Cd": -1.23}, "mean_basin_volumes_Å3": {"Zr": 16.6, "Be": 9.4, "Cd": 26.9}, "electrons_outside_the_atoms_per_formula_unit": null}, "ground_state": {"method": "r²SCAN", "program": "our DFT code", "energy_above_hull_meV_per_atom": 12, "magnetic_order": "none"}, "notes_on_the_results": {"notes": ["The density has maxima away from the nuclei, whose 1.15 electrons per formula unit belong to no atom.", "Some are so faint that a small change of the density could remove them. Be has −0.05 e with them and about −0.62 without, so its charge is not settled.", "The basins leave out 6% of the cell, where the density is under 0.001 electrons per bohr³ or belongs to no atom.", "The remaining notes are on the crystal's structure and ground state.", "Started from a learned potential's guess instead, DFT relaxes the crystal into another form, with space group Cmmm and 16.67 Å³ per atom, which is 12 meV per atom lower.", "The crystal lies 12 meV per atom above another structure of this formula, one from Alexandria in space group Cmmm too, with much the same sites."]}, "run_times": {"this_property": ["Our DFT code, r²SCAN single point with Bader charges (5 atoms, 1,080 k-points): 26 s on 4 vCPUs (Intel Xeon)."]}}